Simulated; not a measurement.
{"formula": "BaZrO3", "space_group": "Pm-3m", "property": "electronic permittivity and Born charges", "method": {"name": "HSE06 perturbation theory, with the ions held, on the structure from r²SCAN", "program": "dft", "known_error": "In our tests of HSE06 on 19 crystals without moments, the electronic permittivity was typically 2% from the measured one, and at worst 35% too low."}, "notes": ["The indices and the reflectance, at normal incidence, hold well below the gap and above the vibrations, and the polarisability is by Clausius and Mossotti's relation.", "Tensors have x along a and y in the plane of a and b, and a Born tensor is that of the atom at its site's listed position, with a row for each direction of the field.", "The structure's stability wasn't tested in HSE06.", "The remaining notes are on the crystal's structure and ground state.", "The gap in r²SCAN is typically 20 to 30% too narrow, by our tests."], "values": {"electronic_permittivity": 4.24, "refractive_index": 2.06, "principal_refractive_indices": [2.06, 2.06, 2.06], "birefringence": 0.0, "reflectance_below_the_gap": 0.12, "electronic_polarisability_Å3_per_formula_unit": 9.22, "electronic_permittivity_tensor": [[4.24, 0, 0], [0, 4.24, 0], [0, 0, 4.24]], "born_charges_e": [{"site": "Ba", "mean": 2.71}, {"site": "Zr", "mean": 5.89}, {"site": "O", "mean": -2.87, "tensor": [[-4.64, 0, 0], [0, -1.98, 0], [0, 0, -1.98]]}]}, "measured": ["Measured: electronic permittivity 4."], "structure": {"cell": {"a": 4.205}, "sites": [["Ba", "1a", 0, 0, 0], ["Zr", "1b", 0.5, 0.5, 0.5], ["O", "3c", 0, 0.5, 0.5]], "relaxed_in": "r²SCAN", "starting_structure": "a measured one from the Crystallography Open Database"}, "ground_state": {"method": "r²SCAN", "program": "dft", "energy_above_hull_meV_per_atom": 0, "magnetic_order": "none"}, "run_times": {"this_property": ["HSE06 single point (5 atoms, 32 k-points): 12 s on 16 vCPUs (Intel Xeon).", "HSE06 DFPT permittivity and Born charges with their ground state (5 atoms, 32 k-points, 144-point k-mesh for the field's response in a reduced basis, 3×3×3 k-mesh for the exact exchange in that response): 71 s on 16 vCPUs (AMD EPYC).", "Together these used 22 vCPU-minutes."]}}